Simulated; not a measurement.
{"material": "amorphous Hf₀.₆Ga₀.₄O₁.₈ on GaN", "family": "amorphous insulators on GaN and silicon carbide", "design": {"channel": "GaN", "host": "Hf", "guest": "Ga", "share": 0.4, "nitrogen": 0}, "what": "band alignment of amorphous Hf₀.₆Ga₀.₄O₁.₈ on GaN(0001)", "method": "The line-up is the mean of 10 stacks in r²SCAN, and the insulator's edges are the median of 6 vibrating cells in dielectric-dependent PBE0. All were quenched with the learned potential PET-MAD. The channel's edges are HSE06's, with spin–orbit coupling. The code is our DFT code, but for the channel's lattice and spin–orbit shift and the permittivity, which are VASP's. The interfaces are abrupt, with no interlayer. A stack has a gap if r²SCAN gives it over 0.3 eV at its one k-point. The others are averaged in, and the barriers are unsound if they are the majority. The optical permittivity is from r²SCAN in VASP.", "check_against_measurements": {"summary": "Barriers for holes were compared with 18 photoemission values from three groups, mostly of simple oxides on GaN. A change of insulator within one group's values was 0.63 eV off, against 1.03 eV for predicting no change, but among the metal oxides alone it was hardly better than predicting no change. Barriers for electrons failed the same check (1.6 eV off, no better than no change), and oxynitrides, the interface's own dipole and the other properties are unchecked.", "properties": {"barrier for holes": {"bar": "missed, with an error in a change of 0.63 eV, where 0.5 was allowed and predicting no change gives 1.03", "least_change_taken_as_resolved": "0.65 eV"}}, "failed": {"barrier for electrons": "an error in a change of 1.63 eV, against a bar of 0.50 and 1.60 for predicting no change"}}, "caveats": ["The hybrid's gaps of these glasses can miss those of real films by about 2 eV either way. Silica's is 9.9 eV against a measured 8.9 (Afanas'ev and Stesmans, 2000), and MgO's barriers on GaN are 2.3 eV for holes and 0.1 for electrons, against a measured 1.2 and 2.8 (Supardan and colleagues, 2019)."], "caution": "Some of these results are doubtful; see the notes after them.", "against_photoemission": "This very pair wasn't compared. In the check's HfO₂ on GaN, the barrier for holes is 0.31 eV above the median of 2 series of measurements (whose values span 1.3 eV). This design may miss by another amount.", "percent_of_stacks_with_a_gap": 100.0, "channel_gap_ev": 3.154, "values": {"electron_barrier_ev": 1.485, "hole_barrier_ev": 1.135, "insulator_gap_ev": 5.774, "density_g_cm3": 7.427, "optical_permittivity": 3.789}, "standard_errors_of_sampling": {"electron_barrier_ev": 0.115, "hole_barrier_ev": 0.109, "insulator_gap_ev": 0.097, "density_g_cm3": 0.153, "optical_permittivity": 0.075}, "definitions": "The barrier for holes is the channel's valence edge less the insulator's, and that for electrons is the insulator's conduction edge less the channel's. By our own rule, the glass's valence edge passes over one filled level for every 20 anions, which in oxides usually puts it 0.2 to 0.7 eV under the highest, and with nitrogen can put it further. Its conduction edge passes over up to as many empty levels that are spread over fewer than ten atoms.", "notes_on_the_results": {"known_limit": "Against 12 measured cases on GaN and SiC, ten of this method's conduction edges were within about 0.8 eV, as often high as low. MgO's was about 3 eV too low, and that of an oxide of Al and Ti 1.5 eV too high. So a change in the barrier for electrons between insulators was no better than predicting none. "}, "run_times": ["r²SCAN and HSE06 on the channel's crystal in our DFT code (4 atoms): 11 s on 16 vCPUs (Intel Xeon).", "melt, quench and vibrations of the glass with PET-MAD, 6 runs (112 atoms): 1,640 to 2,486 s each on 4 vCPUs (AMD EPYC).", "r²SCAN relaxation of the glass in our DFT code, 6 runs (112 atoms): 163 to 326 s each on 16 vCPUs (AMD EPYC, Intel Xeon).", "levels of the glass in our DFT code, once with HSE06 and twice with dielectric-dependent PBE0, 6 runs (112 atoms): 487 to 642 s each on 16 vCPUs (AMD EPYC).", "melt and quench of the insulator on the channel with PET-MAD, 10 runs (289 atoms): 769 to 1,496 s each on 16 vCPUs (AMD EPYC, Intel Xeon).", "r²SCAN relaxation of the stack in our DFT code, 10 runs (379 atoms): 390 to 1,091 s each on 16 vCPUs (AMD EPYC)."]}